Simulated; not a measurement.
{"step": "CNH2* → NH2* + C*", "face": "HfN(100)", "about": "Part of a network of reactions for the thermal atomic layer deposition of HfN on itself. The slab was cut from the crystal at rev-vdW-DF2's lattice (a = 4.529 Å), and is 6.9 Å thick, with its lowest 50% of atoms held and Hf and N outermost. In rev-vdW-DF2 it had the lowest surface energy of 6 endings with the film's own formula, of 6 low-index faces that aren't polar, each in its smallest cell. In rev-vdW-DF2's tests of this slab with Cl, CO and an adatom, a finer k-mesh than the energies' moved an energy of adsorption by up to 0.02 eV (1.1%), a wider cell (where the site was the same) by 0.01 eV (0.6%), and more held layers by 0.07 eV (3.0%), where the percentages are of those energies' mean size. Its low work function can bring the program's warning of density in the vacuum, but 7.5 Å more vacuum moved the energies of NH₃, NH₂ and Br by at most 0.001 eV (0.1% of their binding). Vibrations are taken on a rigid slab, so by the reduced mass the stretch of a bond to one of its N, other than H's, can be a quarter or more too low.", "method": "Plane-wave PAW DFT in our DFT code. rev-vdW-DF2 made the structures and vibrations, from starts that learned potentials proposed, and r²SCAN+rVV10, optB88-vdW and RPBE are single points on those structures. optB88-vdW is close kin to rev-vdW-DF2, so their agreement shows little, and RPBE has no dispersion, so it binds large fragments too weakly. A star marks what is adsorbed. Each fragment is alone in its cell on a clean face, where a film that grows is crowded and rough. Energies are electronic, with no zero-point energy unless they say so. The slab is Hf40N40, with its lowest 40 atoms held, in a cell of 1.03 nm² by 22.5 Å, with a dipole correction. Its k-mesh is 2×2 shifted for structures and 3×3 for energies, which are extrapolated from a Gaussian smearing of 0.2 eV. Each energy had a search for lower electronic states. rev-vdW-DF2's also tested for a magnet, and the other methods have spin only where it found one. Wavenumbers are with the slab held still, so by the reduced mass the stretch of a bond to one of its atoms is too low, by up to about half where that atom is much the lighter. Reactants and products are each at their lowest found, and apart, from runs that aren't among those timed here. Atoms count as bonded within 1.22 times the sum of their covalent radii plus 0.1 Å, and hollows of different stacking aren't told apart.", "search": "The learned potential PET-MAD began 18 scans and 40 guesses with the bonds half made, and refined the lowest, which it also tried at 24 other places. Another learned potential climbed from 32 copies of the lowest tops. DFT tried 1 of the lowest paths, and a lower one may exist. Moves between sites and conformers are taken to be faster than the step. One calculator jumped between all these structures, which is the likely cause of any warning on its trajectory's energy.", "known_errors": ["Against 15 barriers of small molecules on Ru, Rh, Ir and NiAl, derived from measurements (three are those of functionals that match molecular beams, one of them RPBE), the mean absolute error was 0.41 eV (46% of the mean size) in rev-vdW-DF2, 0.50 (55%) in r²SCAN+rVV10, 0.35 (39%) in optB88-vdW and 0.16 (18%) in RPBE. On average rev-vdW-DF2 put the 7 from the gas 0.56 eV (77%) too low, the 5 splittings on the surface 0.29 eV (31%) too low and the 3 recombinations 0.28 eV (22%) too high. In rev-vdW-DF2, 29 differences between them of over 0.2 eV (0.87 on average) were 58% off, and 86% had the right sign. So rev-vdW-DF2 missed our pass mark (0.2 eV and 25%, with differences under 50% off and 85% right in sign). RPBE met it. Trends between faces are barely tested. No measured case had a halogen, a precursor or a large ligand, or was on Mo or a silicide.", "A random 162 steps were searched again on PET-MAD alone, about three times as hard and from another seed. In rev-vdW-DF2 its top was over 0.1 eV lower (about 14% of a typical barrier) in 24, and that much higher in 11. Only 10 of the lower ones were converged saddles that lead to the products, and those were at most 0.5 eV lower.", "As a test of the program alone, VASP made r²SCAN+rVV10 single points on the same structures for 1099 steps of smaller fragments without spin. Its barriers differed from our DFT code's by a mean 0.004 eV (0.6% of their mean size), and by at most 0.03."], "outcome": "The top is a saddle that was converged on DFT's forces, with a negative curvature along its mode. DFT relaxations from its two sides gave the structures before and after it. Those could stop at 0.05 eV/Å, so either may be a shelf and no true minimum.", "top_above_the_reactants_eV": {"rev-vdW-DF2": 0.53, "r²SCAN+rVV10": 0.51, "optB88-vdW": 0.47, "RPBE": 0.48, "range": "0.06 eV, 12% of their mean size (0.06 eV without RPBE)"}, "reaction_energy_eV": {"rev-vdW-DF2": -0.83, "r²SCAN+rVV10": -1.12, "optB88-vdW": -0.96, "RPBE": -0.93, "range": "0.29 eV, 30% of their mean size (0.29 eV without RPBE)", "signs": "agree"}, "rates": {"about": "By transition-state theory, at kT/h over the highest in free energy of the top and the two sides, with no tunnelling, diffusion or count of equivalent paths. Where two fragments meet, a constant is per site, and is to be multiplied by both coverages. The adsorbate's atoms vibrate harmonically on a rigid slab, with imaginary modes and those under 50 cm⁻¹ raised to that, which understates the entropy of what is loosely bound.", "°C": [200, 300, 400], "forward": {"rev-vdW-DF2_zero_point_change_to_the_top_eV": -0.08, "rev-vdW-DF2_prefactor_over_the_top_at_300_°C_per_s": "1.3e+13", "log10_rate_constant_per_s": {"rev-vdW-DF2": [8.3, 9.2, 9.8], "r²SCAN+rVV10": [8.5, 9.3, 10.0], "optB88-vdW": [8.9, 9.7, 10.3], "RPBE": [8.9, 9.7, 10.2], "range": [0.6, 0.5, 0.5], "range_without_RPBE": [0.6, 0.5, 0.5]}}, "backward": {"rev-vdW-DF2_zero_point_change_to_the_top_eV": -0.02, "rev-vdW-DF2_prefactor_over_the_top_at_300_°C_per_s": "7.4e+12", "log10_rate_constant_per_s": {"rev-vdW-DF2": [-1.4, 1.1, 2.9], "r²SCAN+rVV10": [-4.3, -1.3, 0.8], "optB88-vdW": [-2.2, 0.5, 2.4], "RPBE": [-1.8, 0.8, 2.6], "range": [2.9, 2.4, 2.1], "range_without_RPBE": [2.9, 2.4, 2.1]}}}, "in_rev-vdW-DF2": {"apart": {"CNH2*": "C to 2 Hf and 1 N; N to 1 Hf", "C*": "C to 4 Hf and 1 N", "NH2*": "N to 2 Hf"}, "along_the_path": {"before": {"eV_against_the_top_on_the_structures_mesh": -0.52, "parting_C1–N2_Å": 1.53, "bonded": "C to 2 Hf and 1 N; N to 1 Hf"}, "top": {"eV_against_the_top_on_the_structures_mesh": 0.0, "parting_C1–N2_Å": 2.1, "bonded": "C to 3 Hf and 1 N; N to 1 Hf"}, "after": {"eV_against_the_top_on_the_structures_mesh": -1.25, "parting_C1–N2_Å": 3.21, "bonded": "C to 4 Hf and 1 N; N to 1 Hf"}}, "at_the_top": {"bonds_to_the_slab_Å": {"C1–N(s)": [1.4], "C1–Hf(s)": [2.32, 2.38, 2.87], "N2–Hf(s)": [2.19]}, "own_bonds_Å": {"N2–H3": 1.02, "N2–H4": 1.02}, "bader_charge_e": -0.72, "bader_charges_e": {"C1": -0.29, "N2": -1.11, "H3": 0.33, "H4": 0.35}, "work_function_eV": {"clean": 2.87, "with_it": 2.95}, "d_band_centre_of_the_bonded_atoms_when_clean_eV": 1.44, "largest_move_of_a_slab_atom_Å": 0.22, "wavenumbers_cm-1": "336i 147 276 343 444 524 565 624 765 1503 3374 3469", "structure_Å": "C1 0.00 0.00 1.11; N2 -1.44 1.20 2.06; H3 -0.95 1.93 2.60; H4 -1.72 0.47 2.72; Hf(s) 1.98 -0.62 -0.06; Hf(s) -2.22 1.46 0.03; Hf(s) -1.11 -1.67 -0.07; N(s) -0.14 0.43 -0.22"}}, "run_times": ["a search for a fragment's poses with the learned potential PET-MAD (84 atoms): 181 s on 16 vCPUs (Intel Xeon).", "a search for a step's saddles with the learned potential PET-MAD (84 atoms): 622 s on 16 vCPUs (AMD EPYC).", "rev-vdW-DF2 search for a saddle and its ends in our DFT code, with the learned potential PET-MAD choosing the steps (84 atoms): 373 s on 16 vCPUs (AMD EPYC).", "rev-vdW-DF2 relaxation of a slab in our DFT code (80 atoms): 41 s on 16 vCPUs (AMD EPYC).", "rev-vdW-DF2 single point on a slab in our DFT code, with a search for lower electronic states, 3 runs (80 to 84 atoms): 29 to 689 s each on 16 vCPUs (AMD EPYC, Intel Xeon).", "r²SCAN+rVV10 single point on a slab in our DFT code, with a search for lower electronic states, 2 runs (80 to 84 atoms): 206 to 399 s each on 16 vCPUs (AMD EPYC, Intel Xeon).", "optB88-vdW single point on a slab in our DFT code, with a search for lower electronic states, 2 runs (80 to 84 atoms): 102 to 164 s each on 16 vCPUs (AMD EPYC, Intel Xeon).", "RPBE single point on a slab in our DFT code, with a search for lower electronic states, 2 runs (80 to 84 atoms): 51 to 73 s each on 16 vCPUs (AMD EPYC).", "searches for saddles and their ends with a learned potential, and not DFT (84 atoms): 19 s on one shared H100.", "rev-vdW-DF2 force constants of an adsorbate by finite differences in our DFT code (84 atoms): 582 s on 16 vCPUs (Intel Xeon)."]}